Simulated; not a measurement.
{"formula": "YPt5Sb", "space_group": "P4/mmm", "property": "phonon-limited electrical resistivity", "method": {"name": "Harmonic phonons and their coupling to the electrons by linear response in r²SCAN, without spin–orbit coupling, and then the Boltzmann equation, whose result our own script scales to the converged plasma energy", "program": "dft", "known_error": "In our tests it gave 0.35 to 1.6 times the measured resistivities of 37 compounds, and typically 0.85 times."}, "notes": ["The mesh of phonons stands for a supercell 11 Å wide. The electrons' smearing of 0.4 eV, with which the phonons were calculated, can hide a weak charge-density wave. For the sums over the Fermi surface, the phonons and their coupling were interpolated onto a much denser mesh.", "The resistivity that is given without an axis is the inverse of the conductivity's mean over directions, the mean free path is a mean too, and the plasma energy a root mean square.", "Spin–orbit coupling is left out, which may matter with Pt.", "In our tests on 20 superconductors, λ in r²SCAN was typically 1.5 times the value inferred from experiment."], "caution": "Some of these results are doubtful; see the notes after them.", "structure": {"cell": {"a": 4.105, "c": 7.527}, "sites": [["Y", "1a", 0, 0, 0], ["Pt", "1c", 0.5, 0.5, 0], ["Pt", "4i", 0, 0.5, 0.2722], ["Sb", "1d", 0.5, 0.5, 0.5]], "relaxed_in": "r²SCAN", "starting_structure": "a guess, made by putting other elements into another crystal's structure, and relaxing or resizing it with learned potentials"}, "values": {"resistivity_300K_microohm_cm": 17, "resistivity_by_axis_300K_microohm_cm": {"a": 20, "c": 13}, "resistivity_rise_300K_percent_per_K": 0.35, "resistivity_77K_microohm_cm": 3.5, "resistivity_of_8nm_wire_along_best_of_three_axes_300K_microohm_cm": 49, "current_weighted_mean_free_path_300K_nm": 33, "drude_lifetime_300K_fs": 36, "electronic_thermal_conductivity_by_wiedemann_franz_300K_W_per_m_K": 43, "plasma_energy_eV": 2.8, "plasma_energy_by_axis_eV": {"a": 2.5, "c": 3.3}, "root_mean_square_fermi_speed_1e6_m_per_s": 0.65, "states_of_both_spins_at_fermi_level_per_eV_per_atom": 0.13, "electron_phonon_coupling_lambda": 0.12, "transport_electron_phonon_coupling": 0.12, "phonon_energy_below_which_half_of_the_transport_coupling_lies_meV": 11, "phonon_energy_below_which_half_of_the_resistivity_at_77K_lies_meV": 9.4}, "ground_state": {"method": "r²SCAN", "program": "dft", "energy_above_hull_meV_per_atom": 0, "magnetic_order": "none"}, "notes_on_the_results": {"notes": ["The density of states is averaged over much less than 0.1 eV, and a mean over that range differs from it.", "In μΩ cm, the resistivity is 1207 times the transport coupling, λ_tr, over the square of the plasma energy in eV, times 0.98 for how fully 300 K excites the phonons, and times 0.92 for the rest: the current favours the states that scatter least, and the bands change within kT of the Fermi level. The rise with temperature and the value at 77 K are by Ziman's formula, which at 77 K lay 10 to 80% above the full Boltzmann equation in our tests.", "The wire is a square one along c, the best of three directions at right angles, whose walls scatter every electron diffusely. Wires in other directions may differ: in our two tests on cubic metals, they gave up to 7% more in NiAl, and about twice as much in ReO₃.", "The mean free path isn't scaled to the converged plasma energy, and its convergence with the mesh for the Fermi surface wasn't checked. With an eighth of the points on the mesh for the Fermi surface, the resistivity comes out within 1%, and the wire's differs by 1%. The full mesh's density of states is within 3% of the converged one. The phonons' own mesh wasn't refined. At q = (0, 0, 0.5), q = (0.5, 0, 0.5) and q = (0.5, 0.5, 0.5) in the reciprocal axes of the cell that is given, where a distortion would double the primitive cell, the phonons are merely interpolated, so an instability there could be missed."]}, "run_times": {"this_property": ["r²SCAN single point, 2 runs (7 atoms): 7 s (64 k-points) and 21 s (720 k-points) on 4 vCPUs (Intel Xeon).", "r²SCAN relaxation (7 atoms, 294 k-points, 6 steps): 22 s on 4 vCPUs (Intel Xeon).", "r²SCAN relaxation (7 atoms, 720 k-points, 5 steps): 9 s on 16 vCPUs (Intel Xeon).", "r²SCAN DFPT electron–phonon coupling with its ground state, Boltzmann resistivity and Eliashberg equations (7 atoms, 216 k-points, 8-point q-mesh, 4,096-point fine k- and q-mesh): 43 min on 16 vCPUs (Intel Xeon).", "Together these used 12 vCPU-hours."]}}